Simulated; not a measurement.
{"formula": "AcMoN3", "space_group": "C2/c", "property": "electric field gradients and quadrupole couplings", "method": {"name": "r²SCAN", "program": "dft", "known_error": "In our tests on 74 crystals, 83 quadrupole couplings of various elements lay typically 10% from the measured ones, and within 25% four times in five, though small ones can be far off."}, "notes": ["The gradients are for atoms at rest. Vzz is the tensor's principal value of largest size. A coupling is the size of eQVzz/h, for the isotope's tabulated quadrupole moment Q (Stone, IAEA, INDC(NDS)-0833, 2021). A site's number counts its element's sites in the structure's order.", "We haven't compared a gradient at Ac1 and Ac2 with measurement, so the known error doesn't cover it.", "The values leave out spin–orbit coupling.", "The remaining notes are on the crystal's structure and ground state.", "The gap in r²SCAN is typically 20 to 30% too narrow, by our tests."], "values": {"sites": {"Ac1": {"Vzz_1e21_V_per_m2": 22.8, "asymmetry": 0.48}, "Ac2": {"Vzz_1e21_V_per_m2": 34.7, "asymmetry": 0.2}, "Mo": {"Vzz_1e21_V_per_m2": 5.84, "asymmetry": 0.79, "isotope": "95Mo", "quadrupole_coupling_size_MHz": 3.1, "highest_NQR_line_MHz": 0.85}, "N1": {"Vzz_1e21_V_per_m2": 1.84, "asymmetry": 0.47, "Vzz_axis": "at 90° to its shortest bond (to Mo)", "isotope": "14N", "quadrupole_coupling_size_MHz": 0.909, "highest_NQR_line_MHz": 0.789}, "N2": {"Vzz_1e21_V_per_m2": -2.24, "asymmetry": 0.53, "Vzz_axis": "at 15° to its shortest bond (to Mo)", "isotope": "14N", "quadrupole_coupling_size_MHz": 1.11, "highest_NQR_line_MHz": 0.978}, "N3": {"Vzz_1e21_V_per_m2": 0.78, "asymmetry": 0.61, "Vzz_axis": "at 80° to its shortest bond (to Mo)", "isotope": "14N", "quadrupole_coupling_size_MHz": 0.386, "highest_NQR_line_MHz": 0.348}}}, "structure": {"cell": {"a": 10.818, "b": 10.572, "c": 6.334, "beta": 106.02}, "sites": [["Ac", "4e", 0, 0.0951, 0.25], ["Ac", "4e", 0, 0.6778, 0.25], ["Mo", "8f", 0.2103, 0.4116, 0.2608], ["N", "8f", 0.1168, 0.1125, 0.6579], ["N", "8f", 0.1331, 0.2693, 0.1519], ["N", "8f", 0.1567, 0.4757, 0.5139]], "relaxed_in": "r²SCAN", "starting_structure": "a calculated one from the Alexandria database"}, "ground_state": {"method": "r²SCAN", "program": "dft", "energy_above_hull_meV_per_atom": 17, "magnetic_order": "none"}, "notes_on_the_results": {"notes": ["By Löwdin's projections, N1's p orbital along the axis of Vzz holds 1.32 electrons, and the two across it 1.36 each on average; N2's p orbital along the axis of Vzz holds 1.32 electrons, and the two across it 1.31 each on average; N3's p orbital along the axis of Vzz holds 1.38 electrons, and the two across it 1.38 each on average. These counts move charge from anions to cations, so they compare only between sites with like neighbours, and to about 0.03 electron. In our tests an imbalance of under 0.2 electron followed the gradient poorly."]}, "run_times": {"this_property": ["r²SCAN single point with electric field gradients (20 atoms, 120 k-points): 22 s on 16 vCPUs (Intel Xeon).", "r²SCAN single point (20 atoms, 120 k-points): 30 s on 16 vCPUs (Intel Xeon).", "Together these used 14 vCPU-minutes."]}}